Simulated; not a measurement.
{"formula": "K2Tl2MnCl6", "space_group": "C2/m", "property": "refractive index and optical absorption", "method": {"name": "r²SCAN+U+rVV10 by independent particles, moved to HSE06's gap, without excitons, local fields, phonons or spin–orbit coupling", "program": "dft", "known_error": "We have no test on magnets, and in our tests on 54 other crystals with direct gaps over 1.2 eV, it missed the refractive index measured below the gap by 3% on average."}, "notes": ["In a magnet one shift for all transitions is crude, and those within an ion's own shell, which colour many such crystals, are missing. If p, d or f levels of Tl form a band edge, spin–orbit coupling mixes them, which can brighten a weak or forbidden transition, though not one that parity forbids, and can shrink the spread between polarisations.", "Spin–orbit coupling, which is left out, narrows the band gap by an estimated 0.26 eV, and may move the onsets by as much.", "The onsets share the error of HSE06's gap. In our tests on 44 magnetic insulators of 3d metals, HSE06 missed the measured gap, mostly an edge of absorption, by 0.7 eV on average, and was usually too wide.", "The remaining notes are on the crystal's structure and ground state.", "In our tests on five chlorides and bromides, the gap in r²SCAN with a U was up to 1.5 eV too narrow.", "With spin–orbit coupling a gap in r²SCAN+U+rVV10 is usually too narrow, so it needn't be nearer the real one than the gap without.", "r²SCAN+U+rVV10 can choose the wrong magnetic order, or give one to a crystal that really has none."], "caution": "The crystal's structure or ground state is in some doubt; see the notes after the results.", "structure": {"cell": {"a": 7.661, "b": 12.405, "c": 7.403, "beta": 108.84}, "sites": [["K", "4g", 0, 0.342, 0], ["Tl", "4h", 0, 0.1841, 0.5], ["Mn", "2a", 0, 0, 0], ["Cl", "4i", 0.1957, 0, 0.7721], ["Cl", "8j", 0.2107, 0.1443, 0.2071]], "relaxed_in": "r²SCAN+U+rVV10 (U = 1.7 eV on Mn)", "starting_structure": "a calculated one from the Alexandria database"}, "values": {"refractive_index_at_long_wavelengths": 1.79, "electronic_permittivity": 3.21, "refractive_index_at_589_nm": 1.83, "refractive_index_at_589_nm_by_polarisation": {"at 7° from a": 1.81, "along b": 1.83, "nearly perpendicular to the ab plane": 1.86}, "birefringence_at_long_wavelengths": 0.037, "birefringence_at_589_nm": 0.042, "abbe_number": 26, "onset_of_direct_absorption_at_1_per_μm_eV": 4.47, "onset_above_band_gap_eV": 0.09, "onset_of_direct_absorption_at_10_per_μm_eV": 5.22, "direct_absorption_at_589_nm_per_μm": 0, "efficiency_of_an_ideal_solar_cell_0.5_μm_thick_by_direct_absorption_percent": 0.0}, "ground_state": {"method": "r²SCAN+U+rVV10", "program": "dft", "energy_above_hull_meV_per_atom": 53, "magnetic_order": "antiferromagnetic", "kind_of_order_is_decided_in_this_method": false}, "notes_on_the_results": {"notes": ["Every transition is moved up by 0.66 eV, which makes the least direct gap 4.43 eV, as in HSE06. The band gap in HSE06 is 4.38 eV, and without phonons nothing is absorbed between the two.", "The transition across r²SCAN+U+rVV10's least direct gap is weak: its Kane energy 2|p|²/m is 0.15 eV, as a mean over polarisations. The first transition at that point whose mean Kane energy is 1 eV or more lies 0.91 eV higher.", "Some polarisation reaches 1 per μm at 4.43 eV, and at 4.88 eV all of them do, a spread of 0.45 eV. The first polarisation lies along b and the last at 32° from c, 90° apart.", "Up to 11 eV, the mean ε₂, smoothed by 0.1 eV, has peaks of 4.5 at 6.9 eV and 3.1 at 10.1 eV.", "The remaining notes are on the crystal's structure and ground state.", "The magnetic order is undecided, since the lowest states are too close to rank with confidence. The spins lie 7.3 Å or more apart and hardly couple, so they would be paramagnetic at all but the lowest temperatures.", "The gap depends on the order: in r²SCAN+U+rVV10 and on the same k-points, another state, with a net moment of 5.0 μB per formula unit, has a gap that is 0.14 eV narrower."]}, "run_times": {"this_property": ["HSE06 single point with band energies (22 atoms, 12 k-points, bands at 5 k-points, spin-polarised): 51 s on 32 vCPUs (Intel Xeon).", "r²SCAN+U+rVV10 single point with independent-particle optics (22 atoms, 60 k-points, 30-point k-mesh for the optics, 227 bands, k·p interpolation between the k-points, spin-polarised): 48 s on 16 vCPUs (AMD EPYC).", "r²SCAN+U+rVV10 single point with independent-particle optics (22 atoms, 60 k-points, 1 k-point for the optics, 66 empty bands, spin-polarised): 27 s on 16 vCPUs (AMD EPYC).", "Together these used 47 vCPU-minutes."]}}